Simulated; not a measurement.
{"formula": "YCoSb2", "space_group": "P4/nmm", "property": "relaxed structure and formation energy", "method": {"name": "r²SCAN", "program": "dft", "known_error": "On magnetic metals in our tests, it missed measured formation enthalpies by 0.08 eV per atom and volumes by 2% on average. Its competing phases and elements may have used any of our builds. Put on one zero, their energies agreed within 0.13 meV per atom in nine of ten, but about one magnetic run in fifty ended in another state."}, "notes": ["A learned potential took the relaxation's first steps, and DFT finished it. No distortion of lower symmetry was looked for, except any that an order of spins or orbitals brings, so the crystal may be unstable against one.", "The values with spin–orbit coupling rest on a further run, with no atom moved and the spins started along c. All the others leave it out.", "The hull is built from a list of measured and predicted phases of these elements, in the same method. Most of those were relaxed by a learned potential and then loosely by DFT, which in a few left the potential's cell as it was.", "In our tests the cohesive energies of 22 transition metals missed by 0.4 eV per atom on average, and a compound carries its elements' errors in proportion.", "The states at the Fermi level are averaged over about 0.1 eV.", "A label such as Sb1 counts that element's sites, in the structure's order.", "The formation energy is relative to hcp Y (ferromagnetic in r²SCAN, unlike the real metal; the moments lower that metal by about 40 meV per Y atom), ferromagnetic fcc Co (lower in r²SCAN than its usual form) and rhombohedral Sb.", "Our list of phases has no other structure of this formula, so none was compared.", "r²SCAN puts the magnetic metals Cr, Fe and Co too low in energy beside many of their compounds, so one that has been made can seem unstable, most of all where that element is among its competing phases. In our tests, the formation energies of CoSb, Co₂P, Zr₂Co, HfCo₂, FeGe, FeSi and Cr₃Si lay about 0.1 to 0.2 eV per atom above measured ones, but those of Pt's alloys with Cr or Fe (CrPt₃, FePt, FePt₃ and Fe₃Pt) lay about as far below.", "r²SCAN can give a metal moments that are too large, or that the real one lacks, and can choose the wrong order."], "caution": "Some of these results are doubtful; see the notes after them.", "values": {"formation_energy_eV_per_atom": -0.638, "energy_above_hull_meV_per_atom": 110, "cohesive_energy_eV_per_atom": 4.12, "band_gap_eV": 0.0, "states_at_fermi_level_per_eV_per_atom": 0.37, "unenhanced_sommerfeld_coefficient_mJ_per_K2_per_mol_of_atoms": 0.88, "density_g_per_cm3": 7.29, "volume_Å3_per_atom": 22.28, "magnetic_order": "antiferromagnetic", "kind_of_order_is_decided_in_this_method": true, "net_moment_μB_per_formula_unit": 0.0, "formation_energy_with_spin_orbit_eV_per_atom": -0.636, "band_gap_with_spin_orbit_eV": 0.0, "states_at_fermi_level_with_spin_orbit_per_eV_per_atom": 0.37, "dimensions_of_bonding": 3, "is_polar": false, "nearest_neighbours_Å": {"Co–Sb": 2.54, "Sb–Sb": 3.07, "Y–Co": 3.13}, "neighbours": {"Y": "4 Co at 3.13 Å and 8 Sb (4 at 3.21 and 4 at 3.30 Å) [1 more Sb at 3.57 Å]", "Co": "4 Sb at 2.54 Å, 4 Co at 3.07 Å and 4 Y at 3.13 Å", "Sb1": "4 Sb at 3.07 Å and 4 Y at 3.30 Å", "Sb2": "4 Co at 2.54 Å and 4 Y at 3.21 Å [1 more Y at 3.57 Å]"}, "lowest_mixture_of_other_formulas": [{"formula": "YSb", "space_group": "Fm-3m", "share_of_atoms": 0.5, "formation_energy_eV_per_atom": -1.399, "structure_is_from": "the Materials Project"}, {"formula": "CoSb3", "space_group": "Im-3", "share_of_atoms": 0.333, "formation_energy_eV_per_atom": -0.142, "structure_is_from": "the Materials Project"}, {"formula": "Co", "share_of_atoms": 0.167}], "energy_above_that_mixture_meV_per_atom": 110}, "structure": {"origin_choice": 2, "cell": {"a": 4.337, "c": 9.475}, "sites": [["Y", "2c", 0.25, 0.25, 0.2379], ["Co", "2a", 0.75, 0.25, 0], ["Sb", "2b", 0.75, 0.25, 0.5], ["Sb", "2c", 0.25, 0.25, 0.8608]], "relaxed_in": "r²SCAN", "before_relaxation": {"source": "a calculated one from the Alexandria database", "space_group": "P4/nmm", "origin_choice": 2, "cell": {"a": 4.332, "c": 9.528}, "sites": [["Y", "2c", 0.25, 0.25, 0.2372], ["Co", "2a", 0.75, 0.25, 0], ["Sb", "2b", 0.75, 0.25, 0.5], ["Sb", "2c", 0.25, 0.25, 0.8591]]}}, "notes_on_the_results": {"notes": ["The relaxed crystal is itself among the listed phases, one built by analogy with a form of CeCoSb₂.", "In its magnetic order, a distortion shifts atoms by up to 0.03 Å, which is averaged out in the structure that is given."]}, "run_times": {"relaxation_and_ground_state": ["The learned potential PET-OMat, first guess at the structure, which DFT may not use (8 atoms): 10 s on 4 vCPUs (AMD EPYC).", "r²SCAN single point, 10 runs (8 atoms): from 10 s (294 k-points, light settings) to 40 s (512 k-points, spin-polarised) on 4 vCPUs (AMD EPYC), summing to 3.7 min.", "r²SCAN single point, 11 runs (spin-polarised): from 13 s (16 atoms, 196 k-points, light settings) to 72 s (32 atoms, 128 k-points) on 16 vCPUs (AMD EPYC), summing to 5.3 min.", "r²SCAN relaxation, 6 runs (spin-polarised): from 10 s (8 atoms, 216 k-points, 6 steps) to 2.8 min (32 atoms, 128 k-points, 6 steps) on 16 vCPUs (AMD EPYC), summing to 5.1 min.", "r²SCAN single point with band energies (32 atoms, 128 k-points, bands at 75 k-points, spin-polarised): 2.6 min on 16 vCPUs (AMD EPYC).", "r²SCAN single point with density of states (32 atoms, 45 k-points, 360-point k-mesh for the density of states, spin-polarised): 75 s on 16 vCPUs (AMD EPYC).", "r²SCAN+SOC single point with density of states (32 atoms, 45 k-points, 360-point k-mesh for the density of states): 5.1 min on 16 vCPUs (AMD EPYC).", "Together these used 5.4 vCPU-hours."]}}